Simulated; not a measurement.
{"formula": "Ni4RuGa5", "space_group": "P4/mmm", "property": "Mössbauer parameters", "of": {"nucleus": "99Ru"}, "method": {"name": "r²SCAN", "program": "dft", "known_error": "In our tests its isomer shifts missed 11 measured ones by 0.06 mm/s on average, of a range of 1.9."}, "notes": ["The parameters are for atoms at rest. Velocities are for the γ ray of 89.4 keV. The coupling is eQVzz, for the excited level's tabulated quadrupole moment Q of +231 mb (Stone, IAEA, INDC(NDS)-0833, 2021).", "The isomer shift is against Ru metal, from the density at the nucleus by a straight line that is fitted to the measured shifts of 11 sites. Four of those are complex ions, which we calculated in salts of our own choice. We haven't compared this nucleus's calculated couplings with measured ones."], "structure": {"cell": {"a": 2.952, "c": 14.088}, "sites": [["Ni", "2g", 0, 0, 0.2057], ["Ni", "2g", 0, 0, 0.4006], ["Ru", "1a", 0, 0, 0], ["Ga", "1d", 0.5, 0.5, 0.5], ["Ga", "2h", 0.5, 0.5, 0.1049], ["Ga", "2h", 0.5, 0.5, 0.3035]], "relaxed_in": "r²SCAN", "starting_structure": "a calculated one from the Alexandria database"}, "values": {"sites": {"Ru": {"isomer_shift_mm_per_s": -0.58, "quadrupole_coupling_mm_per_s": 0.32, "Vzz_1e21_V_per_m2": 4.19, "asymmetry": 0, "Vzz_axis": "along c"}}}, "ground_state": {"method": "r²SCAN", "program": "dft", "energy_above_hull_meV_per_atom": 45, "magnetic_order": "none"}, "notes_on_the_results": {"notes": ["By Löwdin's projections, Ru's d orbitals hold 7.60 electrons, and dxy + dx²−y² − (dxz + dyz)/2 − dz² is −0.03, with z along the axis of Vzz. These counts move charge from anions to cations, so they compare only between sites with like neighbours, and to about 0.03 electron. A positive imbalance makes Vzz more positive, but uneven p orbitals, which aren't counted, often outweigh it."]}, "run_times": {"this_property": ["r²SCAN single point with electric field gradients (10 atoms, 3,136 k-points): 19 s on 16 vCPUs (AMD EPYC).", "r²SCAN single point with electric field gradients (10 atoms, 1,452 k-points): 47 s on 4 vCPUs (AMD EPYC).", "r²SCAN single point (10 atoms, 864 k-points): 43 s on 4 vCPUs (AMD EPYC).", "Together these used 11 vCPU-minutes."]}}